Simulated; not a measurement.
{"reaction": "[Au(H₂O)₄]³⁺ + C₂O₄²⁻ ⇌ [Au(C₂O₄)(H₂O)₂]⁺ + 2 H₂O", "what": "Binding of C₂O₄²⁻, to give Au(III) with 1 × oxalate, at a net charge of +1", "ligand": {"name": "oxalate", "as_a_neutral_molecule": "C₂H₂O₄", "SMILES_without_its_movable_protons,_and_with_its_donors_numbered": "[O-:1]C(=[O:2])C([O-:3])=[O:4]"}, "about": "An equilibrium in water at 25 °C and infinite dilution, of the sort that decides what wet etches, cleans and polishes dissolve and keep in solution. A complex here has one central atom, and is given in its lowest form found, with whatever number of bound waters that has. Ions and ligands are crossed to fill series, so many of these species would really precipitate, polymerise or react further, or form too slowly to be seen, and none of that is considered.", "series": ["Binding of C₂O₄²⁻, to give M(III) with 1 × oxalate, at a net charge of +1", "Binding of L, with a charge of −2, to give Au(III) with 1 × L, at a net charge of +1", "Binding of C₂O₄²⁻, to give Au(III) with n × oxalate, at a net charge of +3 − 2n"], "method": {"solvent": "There are two models of the water, both inside a continuum. The fuller one gives each solute 12 explicit outer waters, beyond any that are bound to its centre. The other has no outer waters. The continuum has no hydrogen bonds, and hydrates small or highly charged ions too weakly, so without outer waters a reaction that neutralises charge is often too favourable by many powers of ten.", "structures": "The learned potential OrbMol-v2, with a cheap continuum and corrections from DFT, searched the number of bound waters, the donors, the protons' places, the shape and the conformation. The lowest forms were then relaxed in B3LYP-D4 by PySCF, in C-PCM water with SMD's radii, with def2-SVP on H to F, def2-TZVP on heavier atoms (less the main groups' f functions), and diffuse functions on N, chalcogens and halogens. They were ranked by their free energy in ωB97M-V, the main method, less 8 kJ/mol for each bound water, which is our estimate of its gain from outer waters. The lowest was given outer waters, as were any close second and any likely form with one or two more bound waters, which may last only among outer ones. The lowest of those was then taken, by that method and the potential's vibrations, or by DFT's own where those were in doubt. It's used in every method. The model with no outer waters uses the form from which that cluster was begun, which needn't be its own lowest. Except under its clusters, a species is described below as it is with no outer waters.", "outer_waters": "The learned potential searched about 250 arrangements of the outer waters on that form, and B3LYP-D4 relaxed the whole of the likeliest cluster in which the solute keeps its protons and ligands. Its vibrations are from one-sided differences of DFT's forces, less the potential's estimate of their anharmonic error. A solute X has the chemical potential of X(H₂O)₁₂, less that of (H₂O)₁₂ at a twelfth of the liquid's concentration. One minimum so stands for the liquid's many arrangements. Bound waters may come off as it relaxes, which leaves more than 12 outer ones, and those further ones are subtracted at water's own chemical potential. The solute's conformation isn't searched again among the waters, so it may keep an inner hydrogen bond that they would really open. A free ligand, or an ion with only water's ligands, usually has the mean of two or three independent searches. Any CCSD(T) value with outer waters is ωB97M-V's, plus what CCSD(T) changes in the reaction without them, in which each proton is for this counted as H₃O⁺ less H₂O. There is none if a species has another form among the waters.", "free_energies": "All methods share the terms for nuclear motion: a rigid rotor with B3LYP-D4's unscaled harmonic vibrations, from differences of its forces, with Grimme's free-rotor entropy for modes under about 100 cm⁻¹. Small imaginary wavenumbers, which waters' nearly free turns often give, count as real. The terms include the spin's multiplicity and the symmetry number, which for a complex and its clusters is that of its donors on the nearest ideal polyhedron, halved if it's chiral and its ligand isn't. A linear complex has the whole molecule's, if that is larger. Other forms, conformers and orbital degeneracy aren't counted. Solutes are at 1 mol/L, and water is the pure liquid.", "energies": "Final energies are single points by PySCF, in the def2-TZVPD basis with density fitting, in SMD's continuum of water at 25 °C, with SMD18's radii for Br and I and at least 2 Å for each metal. Elements past Kr have def2's scalar-relativistic core potentials, and there is no other relativity, no spin–orbit coupling and no counterpoise correction. The second continuum is C-PCM, with 1.2 times the van der Waals radii (1.32 Å for H, and at least 2.4 Å for metals) and no surface tensions. The values in a vacuum are on the same structures. There most ions with two or more negative charges don't bind their last electrons, which only the basis holds in. CCSD(T) is a composite estimate of its basis limit in a vacuum, with ωB97M-V's solvation energy added: Hartree–Fock in quadruple zeta, MP2's correlation extrapolated from triple and quadruple zeta (both by PySCF), and Psi4's DLPNO-CCSD(T) less its local MP2 in triple zeta, with its normal cut-offs, but for a tight one on pairs and looser ones on triples. The bases are jun-cc-pV(n+d)Z for H, B to F and Al to Cl, cc-pwCVnZ for the d block, and aug-cc-pwCVnZ less its highest diffuse shell for the heavier p block, with core potentials from Cu on. The d block's outer cores and the heavier p block's d shells are correlated, and other cores are frozen. On 14 small reactions of ours, the local approximation was 0.014 eV (0.6% of their mean size) from canonical CCSD(T) on average, and at most 0.04 eV (3%), and bound every complex a little too weakly.", "water": "With outer waters, a water molecule's chemical potential is the step from (H₂O)₁₂ to (H₂O)₁₃, by the means of about 16 searches of each. Without them, it's that of one molecule in the continuum, at 55.34 mol/L.", "properties": "Charges, spins and Wiberg's bond orders are of ωB97M-V's orbitals in SMD, in intrinsic atomic orbitals that are built on the free atoms' Hartree–Fock orbitals. The frontier levels are that calculation's too, where the lowest empty one is often a diffuse state, and the dipole is about the centre of mass.", "tests": "Of 464 species that were searched again with twice the starts, 13 came out over 14 kJ/mol lower with outer waters, which is 2.5 powers of ten in a constant, and 13 as much higher. The largest fall was 25 kJ/mol. Of 925 searches of outer waters on ions that had several, 1 ended over 25 kJ/mol above their middle one, or the lower of two. Such a stray is left out, but wouldn't be noticed in a complex with a ligand, which nearly always has only one. In 189 reactions with no outer waters, ωB97M-V/def2-QZVPPD was 2.9 kJ/mol from the main method on average (4.2% of their free energies' mean size). In 189 reactions with no outer waters, ωB97M-V by Psi4 was 0.9 kJ/mol from the main method on average (1.3% of their free energies' mean size).", "runs": "The runs below include those on rival forms, whose warnings needn't apply to the forms that are used."}, "results": [{"model": "with 12 outer waters", "equation": "[Au(H₂O)₄]³⁺ + C₂O₄²⁻ ⇌ [Au(C₂O₄)(H₂O)₂]⁺ + 2 H₂O", "known_error": "Against 553 binding constants that were measured, or follow from measured constants, ωB97M-V's values with 12 outer waters were 2.5 powers of ten off on average (50% of their mean size), with a mean error of +1.8. The other methods' average misses were: PBE0-D3(BJ) 3.3, r²SCAN-D4 2.9, CCSD(T) 2.5 (on 131). Between like-charged cases that differ only in the ion or the ligand, the 2741 changes were off by 67% of their measured mean size, and 92% of the 1754 of a power of ten or more had the right sign. Within one oxidation state, the 2708 changes were off by 67% of their measured mean size, and 92% of the 1736 of a power of ten or more had the right sign. The check of ωB97M-V, whose marks were 2 powers of ten, 50% and 85%, was missed. For the 172 with a ligand that we class, like this one, as binding by two donors, the mean error was +2.3, with a standard deviation of 1.8. For the 22 with this case's charges, the mean error was +1.6, with a standard deviation of 1.7. For the 9 with this ligand, the mean error was +1.9, with a standard deviation of 1.5. Too few have this ion to give an error for those.", "scatter": "Independent searches of one solute's outer waters scatter by about 6 kJ/mol, which here is a standard deviation of about 1.3 in the value.", "log₁₀ K of binding": {"ωB97M-V": 12.6, "PBE0-D3(BJ)": 13.8, "r²SCAN-D4": 13.6, "CCSD(T)": 19.9}, "agreement": "The 4 methods agree in sign, and span 7.3, or 58% of ωB97M-V's value. They share the structures and the model of the water, whose errors aren't in that spread."}, {"model": "with no outer waters", "equation": "[Au(H₂O)₄]³⁺ + C₂O₄²⁻ ⇌ [Au(C₂O₄)(H₂O)₂]⁺ + 2 H₂O", "known_error": "Against 553 binding constants that were measured, or follow from measured constants, ωB97M-V's values with no outer waters were 9.3 powers of ten off on average (185% of their mean size), with a mean error of +9.3. The other methods' average misses were: PBE0-D3(BJ) 10.0, r²SCAN-D4 10.1, LC-ωPBE-D3(BJ) 10.4, CCSD(T) 9.1 (on 188). Between like-charged cases that differ only in the ion or the ligand, the 2741 changes were off by 121% of their measured mean size, and 93% of the 1754 of a power of ten or more had the right sign. Within one oxidation state, the 2708 changes were off by 120% of their measured mean size, and 93% of the 1736 of a power of ten or more had the right sign. The check of ωB97M-V, whose marks were 2 powers of ten, 50% and 85%, was missed. For the 172 with a ligand that we class, like this one, as binding by two donors, the mean error was +9.8, with a standard deviation of 4.6. For the 22 with this case's charges, the mean error was +14.4, with a standard deviation of 6.3. For the 9 with this ligand, the mean error was +8.8, with a standard deviation of 1.9. Too few have this ion to give an error for those.", "log₁₀ K of binding": {"ωB97M-V": 40.2, "PBE0-D3(BJ)": 41.9, "r²SCAN-D4": 44.0, "LC-ωPBE-D3(BJ)": 40.1, "CCSD(T)": 47.5}, "agreement": "The 5 methods agree in sign, and span 7.4, or 18% of ωB97M-V's value. They share the structures and the model of the water, whose errors aren't in that spread.", "in_another_continuum": {"ωB97M-V in C-PCM": 62.5}}], "free_energy's_parts_kJ_per_mol": {"ωB97M-V energy in a vacuum": -2787.5, "ωB97M-V SMD solvation": 2583.3, "B3LYP-D4 nuclear motion, with spin and symmetry": -25.2, "total with no outer waters": -229.4, "ωB97M-V change to the model with outer waters": 157.4, "total with 12 outer waters": -72.0}, "species": [{"species": "[Au(H₂O)₄]³⁺", "spin": "singlet", "spins_tried": ["singlet"], "coordination_number": 4, "shape": "square planar", "bonds_to_the_centre": [{"donor": "H₂O", "B3LYP-D4_lengths_Å": [2.005, 2.006, 2.009, 2.01], "ωB97M-V_bond_orders": [0.42, 0.42, 0.41, 0.41]}], "ωB97M-V_charges_e": {"Au": 1.64, "H₂O, on average": 0.34}, "most_positive_proton": {"on": "O", "ωB97M-V_charge_e": 0.486, "B3LYP-D4_bond_length_Å": 0.983}, "ωB97M-V_levels_eV": {"highest filled": -14.018, "lowest empty": -3.319}, "ωB97M-V_dipole_D": 3.9, "ωB97M-V_SMD_solvation_energy_kJ_per_mol": -2178.4, "CCSD_T1_diagnostic": 0.0157, "B3LYP-D4_zero_point_energy_kJ_per_mol": 276.8, "B3LYP-D4_symmetric_stretch_of_the_bonds_to_the_centre_cm⁻¹": 516, "symmetry_number": 8, "searched": {"relaxations by the learned potential": 264, "constitutions ranked by DFT": 4, "forms that DFT began to relax": 7}, "its_clusters_with_outer_waters": [{"hydrogen_bonds_given_to_the_outer_waters": 8, "hydrogen_bonds_taken_from_them": 1, "ωB97M-V_charge_on_them_e": 1.13, "B3LYP-D4_bonds_to_the_centre_Å": {"H₂O": [1.992, 2.002, 2.002, 2.007]}, "ωB97M-V_chemical_potential_less_that_with_no_outer_waters_kJ_per_mol": -177.4}, {"hydrogen_bonds_given_to_the_outer_waters": 8, "hydrogen_bonds_taken_from_them": 0, "ωB97M-V_charge_on_them_e": 1.13, "B3LYP-D4_bonds_to_the_centre_Å": {"H₂O": [1.994, 1.999, 1.999, 2.001]}, "ωB97M-V_chemical_potential_less_that_with_no_outer_waters_kJ_per_mol": -181.1}, {"hydrogen_bonds_given_to_the_outer_waters": 8, "hydrogen_bonds_taken_from_them": 1, "ωB97M-V_charge_on_them_e": 1.11, "B3LYP-D4_bonds_to_the_centre_Å": {"H₂O": [1.993, 2.0, 2.009, 2.01]}, "ωB97M-V_chemical_potential_less_that_with_no_outer_waters_kJ_per_mol": -176.1}]}, {"species": "C₂O₄²⁻", "spin": "singlet", "ωB97M-V_most_negative_donor's_charge_e": -0.78, "ωB97M-V_levels_eV": {"highest filled": -8.676, "lowest empty": 1.176}, "ωB97M-V_dipole_D": 0.0, "ωB97M-V_SMD_solvation_energy_kJ_per_mol": -932.7, "CCSD_T1_diagnostic": 0.0196, "B3LYP-D4_zero_point_energy_kJ_per_mol": 61.3, "symmetry_number": 4, "searched": {"relaxations by the learned potential": 176, "constitutions ranked by DFT": 1, "forms that DFT began to relax": 2}, "its_clusters_with_outer_waters": [{"hydrogen_bonds_given_to_the_outer_waters": 0, "hydrogen_bonds_taken_from_them": 8, "ωB97M-V_charge_on_them_e": -0.58, "ωB97M-V_chemical_potential_less_that_with_no_outer_waters_kJ_per_mol": -24.8}, {"hydrogen_bonds_given_to_the_outer_waters": 0, "hydrogen_bonds_taken_from_them": 8, "ωB97M-V_charge_on_them_e": -0.53, "ωB97M-V_chemical_potential_less_that_with_no_outer_waters_kJ_per_mol": -19.6}, {"hydrogen_bonds_given_to_the_outer_waters": 0, "hydrogen_bonds_taken_from_them": 8, "ωB97M-V_charge_on_them_e": -0.59, "ωB97M-V_chemical_potential_less_that_with_no_outer_waters_kJ_per_mol": -25.5}]}, {"species": "[Au(C₂O₄)(H₂O)₂]⁺", "spin": "singlet", "spins_tried": ["singlet"], "coordination_number": 4, "shape": "square planar", "opposite_each_other": ["H₂O and carboxyl O of C₂O₄", "H₂O and carboxyl O of C₂O₄"], "bonds_to_the_centre": [{"donor": "carboxyl O of C₂O₄", "B3LYP-D4_lengths_Å": [1.976, 1.978], "ωB97M-V_bond_orders": [0.49, 0.49]}, {"donor": "H₂O", "B3LYP-D4_lengths_Å": [2.053, 2.056], "ωB97M-V_bond_orders": [0.32, 0.32]}], "ωB97M-V_charges_e": {"Au": 1.54, "C₂O₄": -1.07, "H₂O, on average": 0.26}, "most_positive_proton": {"on": "O", "ωB97M-V_charge_e": 0.471, "B3LYP-D4_bond_length_Å": 0.979}, "ωB97M-V_levels_eV": {"highest filled": -10.96, "lowest empty": -2.33}, "ωB97M-V_dipole_D": 22.59, "ωB97M-V_SMD_solvation_energy_kJ_per_mol": -466.2, "CCSD_T1_diagnostic": 0.022, "B3LYP-D4_zero_point_energy_kJ_per_mol": 206.1, "symmetry_number": 2, "searched": {"relaxations by the learned potential": 220, "constitutions ranked by DFT": 14, "forms that DFT began to relax": 9}, "other_forms": [{"form": "[Au(C₂HO₄)(OH)(H₂O)₂]⁺", "spin": "singlet", "shape": "square planar", "donors": {"carboxyl O of C₂HO₄": 1, "H₂O": 2, "OH": 1}, "the_ligands'_movable_protons_are_on": {"carboxyl O": 1}, "free_energy_above_it_with_no_outer_waters_kJ_per_mol": {"ωB97M-V": 14.1, "PBE0-D3(BJ)": 15.8, "r²SCAN-D4": 19.8, "LC-ωPBE-D3(BJ)": 17.0}}], "B3LYP-D4_harmonic_wavenumbers_cm⁻¹": "35i 66 88 91 158 189 192 218 296 343 395 458 469 477 603 605 702 727 803 821 886 890 910 1196 1332 1588 1596 1776 1808 3649 3653 3718 3721", "B3LYP-D4_atoms_Å": "Au 0.000 0.000 0.000; O 1.605 -0.686 -0.926; C 2.165 0.203 -1.727; O 3.153 -0.035 -2.376; C 1.451 1.578 -1.766; O 0.383 1.666 -0.995; O 1.843 2.493 -2.449; O -0.371 -1.783 0.948; O -1.647 0.840 0.900; H 0.420 -2.359 0.977; H -0.662 -1.663 1.875; H -1.546 0.904 1.871; H -2.461 0.318 0.743", "forms_compared_with_outer_waters": {"about": "Each is from its own search, and as DFT left it. Their free energies are by ωB97M-V and the learned potential's vibrations, and are unsure by about 10 kJ/mol. ", "forms": [{"form": "[Au(C₂O₄)(H₂O)₂]⁺", "spin": "singlet", "shape": "square planar", "donors": {"carboxyl O of C₂O₄": 2, "H₂O": 2}, "free_energy_kJ_per_mol": 0}, {"form": "[Au(C₂HO₄)(OH)(H₂O)₂]⁺", "spin": "singlet", "shape": "square planar", "donors": {"carboxyl O of C₂HO₄": 1, "H₂O": 2, "OH": 1}, "the_ligands'_movable_protons_are_on": {"carboxyl O": 1}, "free_energy_kJ_per_mol": 12}]}, "its_clusters_with_outer_waters": [{"hydrogen_bonds_given_to_the_outer_waters": 4, "hydrogen_bonds_taken_from_them": 2, "ωB97M-V_charge_on_them_e": 0.55, "B3LYP-D4_bonds_to_the_centre_Å": {"carboxyl O of C₂O₄": [1.986, 2.001], "H₂O": [2.006, 2.01]}, "ωB97M-V_chemical_potential_less_that_with_no_outer_waters_kJ_per_mol": -62.2}], "the_first_cluster's_B3LYP-D4_atoms_Å": "Au 0.000 0.000 0.000; O 1.811 -0.610 -0.543; C 2.369 0.147 -1.454; O 3.489 -0.055 -1.877; C 1.489 1.326 -1.955; O 0.312 1.416 -1.379; O 1.875 2.092 -2.811; O -0.214 -1.478 1.340; O -1.820 0.726 0.451; H 0.650 -2.078 1.406; H -0.519 -1.123 2.287; H -1.786 1.234 1.355; H -2.514 -0.031 0.556; O -1.747 1.910 2.696; H -2.677 1.964 3.033; H -1.377 2.827 2.669; O -4.333 1.673 3.488; H -4.689 2.109 4.277; H -4.944 1.911 2.737; O -5.936 2.232 1.401; H -5.641 3.013 0.909; H -5.898 1.486 0.748; O -2.003 -3.395 0.381; H -1.375 -2.762 0.796; H -2.313 -3.953 1.112; O 4.127 -2.448 0.169; H 4.857 -2.201 0.758; H 4.041 -1.698 -0.446; O 1.711 -3.088 1.407; H 1.336 -3.770 0.795; H 2.556 -2.795 0.988; O -3.589 -1.104 0.733; H -3.708 -1.152 1.718; H -3.191 -1.967 0.476; O -0.617 4.376 2.539; H -0.704 4.917 3.340; H -1.004 4.921 1.835; O -1.020 -0.606 3.548; H -1.098 0.362 3.383; H -1.963 -0.891 3.612; O -5.778 0.140 -0.350; H -6.555 -0.439 -0.318; H -5.032 -0.407 -0.006; O -3.749 -0.981 3.434; H -4.058 -0.047 3.559; H -4.343 -1.540 3.957; O 0.403 -4.763 -0.333; H -0.504 -4.417 -0.183; H 0.357 -5.701 -0.091"}], "run_times": ["a search by a learned potential (OrbMol-v2, with a cheap continuum), with single points by B3LYP-D4 in C-PCM water in PySCF, 3 runs (3 to 13 atoms): 18 to 87 s each on 8 vCPUs (AMD EPYC, Intel Xeon).", "relaxation of the likeliest forms by B3LYP-D4 in C-PCM water, in PySCF, 3 runs (3 to 13 atoms): 17 to 356 s each on 4 vCPUs (AMD EPYC).", "a search by a learned potential (OrbMol-v2, with a cheap continuum), with single points and forces by B3LYP-D4 in C-PCM water in PySCF (16 atoms): 75 s on 8 vCPUs (Intel Xeon).", "relaxation of the likeliest forms by B3LYP-D4 in C-PCM water, in PySCF, 2 runs (16 atoms): 182 to 558 s each on 8 vCPUs (AMD EPYC).", "vibrations by B3LYP-D4 in C-PCM water, in PySCF, 3 runs (3 to 13 atoms): 5 to 308 s each on 4 vCPUs (AMD EPYC).", "def2-TZVPD single points in PySCF, in four functionals in SMD water, and in ωB97M-V also in C-PCM and a vacuum, 9 runs (3 to 16 atoms): 11 to 536 s each on 4 vCPUs (AMD EPYC, Intel Xeon).", "a search of outer waters by a learned potential (OrbMol-v2, with a cheap continuum), 8 runs (42 to 52 atoms): 415 to 1,111 s each on 32 vCPUs (AMD EPYC, Intel Xeon).", "relaxation with outer waters by B3LYP-D4 in C-PCM water, in PySCF, 8 runs (42 to 52 atoms): 591 to 2,362 s each on 16 vCPUs (AMD EPYC, Intel Xeon).", "vibrations with outer waters by B3LYP-D4 in C-PCM water, in PySCF, 11 runs (42 to 49 atoms): 932 to 2,023 s each on 32 vCPUs (AMD EPYC, Intel Xeon).", "def2-TZVPD single points in PySCF, in three functionals in SMD water, 7 runs (42 to 49 atoms): 539 to 1,675 s each on 16 vCPUs (AMD EPYC, Intel Xeon).", "a search by a learned potential (OrbMol-v2, with a cheap continuum), with single points and forces by B3LYP-D4 in C-PCM water in PySCF (19 atoms): 173 s on 16 vCPUs (Intel Xeon).", "vibrations by B3LYP-D4 in C-PCM water, in PySCF, 2 runs (13 to 16 atoms): 257 to 347 s each on 16 vCPUs (AMD EPYC).", "def2-TZVPD single points in PySCF, in three functionals in SMD water (52 atoms): 1,071 s on 32 vCPUs (Intel Xeon)."]}